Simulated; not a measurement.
{"series": "Ni(CH2CHCH2)2* + H* → Ni(CH2CHCH2)* + CH3CHCH2*, on the clean faces of conductors", "what_changes": "the face", "about": "These values are gathered from the members' own records, and the series may have further members that aren't given here. A pair of members is compared in the methods that have both. The methods disagree on it if two put it in opposite orders, each by more than any stated margin, and it's otherwise too close to tell if one is within that margin. Signs are counted likewise. A percentage is null where the mean size is within the margin. Agreement between methods doesn't show that they're right.", "quantities": [{"quantity": "the reaction's energy, in eV", "methods_and_checks": ["Plane-wave PAW DFT. rev-vdW-DF2 made the structures and vibrations, from starts that learned potentials proposed, and r²SCAN+rVV10, optB88-vdW and RPBE are single points on those structures. optB88-vdW is close kin to rev-vdW-DF2, so their agreement shows little, and RPBE has no dispersion, so it binds large fragments too weakly. A star marks what is adsorbed. Each fragment is alone in its cell on a clean face, where a film that grows is crowded and rough. Energies are electronic, with no zero-point energy unless they say so. Against 9 binding energies of H, O and small molecules on Ru, Rh and Ir, derived from measurements, the mean absolute error was 0.33 eV (29% of the mean size) in rev-vdW-DF2, 0.49 (43%) in r²SCAN+rVV10, 0.33 (29%) in optB88-vdW and 0.29 (25%) in RPBE. In rev-vdW-DF2, all of them were too strong. RPBE's error is mostly that of NH₃ and two alkanes, which it binds too weakly or not at all. In rev-vdW-DF2, 7 differences between them of over 0.2 eV (0.61 on average) were 25% off, and 100% had the right sign. So rev-vdW-DF2 missed our pass mark (0.2 eV and 25%, with differences under 50% off and 85% right in sign). Trends between faces are barely tested. No measured case had a halogen, a precursor or a large ligand, or was on Mo or a compound. In all 26 whole reactions that were checked against tabulated enthalpies (of metal halides, carbonyls and RuO₄), all four methods put the way from the gaseous precursor to the film too far uphill, by a mean 1.6 to 1.9 eV a molecule (47% to 57% of the mean size). Their spread doesn't show this error, and how it's shared among the steps is unknown."], "members": [{"member": "Ni(111)", "rev-vdW-DF2": 0.09, "r²SCAN+rVV10": 0.2, "optB88-vdW": -0.09, "RPBE": -0.59}, {"member": "NiAl(100)", "rev-vdW-DF2": -0.81, "r²SCAN+rVV10": -0.76, "optB88-vdW": -0.8, "RPBE": -1.13}, {"member": "NiAl(110)", "rev-vdW-DF2": -0.62, "r²SCAN+rVV10": -0.55, "optB88-vdW": -0.67, "RPBE": -1.04}, {"member": "NiSi(010)", "rev-vdW-DF2": -1.32, "r²SCAN+rVV10": -1.31, "optB88-vdW": -1.31, "RPBE": -1.57}, {"member": "NiSi(111)", "rev-vdW-DF2": -1.08, "r²SCAN+rVV10": -1.1, "optB88-vdW": -1.05, "RPBE": -1.13}, {"member": "NiSi₂(111)", "rev-vdW-DF2": -0.73, "r²SCAN+rVV10": -0.71, "optB88-vdW": -0.62, "RPBE": -0.85}, {"member": "Ni₂Al₃(10-11)", "rev-vdW-DF2": -0.81, "r²SCAN+rVV10": -0.86, "optB88-vdW": -0.74, "RPBE": -1.0}, {"member": "δ-Ni₂Si(100)", "rev-vdW-DF2": -0.56, "r²SCAN+rVV10": -0.59, "optB88-vdW": -0.64, "RPBE": -0.82}]}, {"quantity": "the barrier, as the rise from the reactants to the highest of them, the top and the products, in eV"}]}